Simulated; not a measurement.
{"formula": "K2LiRhH6", "space_group": "P-3m1", "property": "electric field gradients and quadrupole couplings", "method": {"name": "r²SCAN", "program": "dft", "known_error": "In our tests on 74 crystals, 83 quadrupole couplings of various elements lay typically 10% from the measured ones, and within 25% four times in five, though small ones can be far off."}, "notes": ["The gradients are for atoms at rest. Vzz is the tensor's principal value of largest size. A coupling is the size of eQVzz/h, for the isotope's tabulated quadrupole moment Q (Stone, IAEA, INDC(NDS)-0833, 2021).", "Our tests had no ²H.", "The remaining notes are on the crystal's structure and ground state.", "The gap in r²SCAN is typically 20 to 30% too narrow, by our tests."], "structure": {"cell": {"a": 5.719, "c": 4.891}, "sites": [["K", "2d", "1/3", "2/3", 0.2824], ["Li", "1a", 0, 0, 0], ["Rh", "1b", 0, 0, 0.5], ["H", "6i", 0.1368, 0.8632, 0.6995]], "relaxed_in": "r²SCAN", "starting_structure": "a calculated one, made by putting other elements into a structure from the Materials Project or the Crystallography Open Database and relaxing it with the learned potential PET-OMat"}, "values": {"sites": {"K": {"Vzz_1e21_V_per_m2": 2.55, "asymmetry": 0.0, "isotope": "39K", "quadrupole_coupling_size_MHz": 3.72, "highest_NQR_line_MHz": 1.86}, "Li": {"Vzz_1e21_V_per_m2": -0.31, "asymmetry": 0.0, "Vzz_axis": "along c", "isotope": "7Li", "quadrupole_coupling_size_MHz": 0.299, "highest_NQR_line_MHz": 0.15}, "Rh": {"Vzz_1e21_V_per_m2": 1.26, "asymmetry": 0.0}, "H": {"Vzz_1e21_V_per_m2": 0.97, "asymmetry": 0.16, "isotope": "2H", "quadrupole_coupling_size_MHz": 0.067, "highest_NQR_line_MHz": 0.053}}}, "ground_state": {"method": "r²SCAN", "program": "dft", "energy_above_hull_meV_per_atom": 0, "magnetic_order": "none"}, "run_times": {"this_property": ["r²SCAN single point with electric field gradients (10 atoms, 384 k-points): 8 s on 4 vCPUs (Intel Xeon)."]}}